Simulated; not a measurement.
{"material": "amorphous Pr₀.₉Sr₀.₁O₁.₄₅ on GaN", "family": "amorphous insulators on GaN and silicon carbide", "design": {"channel": "GaN", "host": "Pr", "guest": "Sr", "share": 0.1, "nitrogen": 0}, "what": "one cell of amorphous Pr₀.₉Sr₀.₁O₁.₄₅", "formula": "Pr34Sr4O55", "method": "Quenched from the melt with the learned potential PET-MAD, which also gave the vibrations, and relaxed with its cell in r²SCAN (our DFT code). The gap with vibrations is from one snapshot, so its difference from the gap at rest is noisy. A gap is at Γ. It passes over one filled level for every 20 anions, and up to as many empty ones that are spread over fewer than ten atoms. The optical permittivity is from r²SCAN in VASP.", "check_against_measurements": {"summary": "Barriers for holes were compared with 18 photoemission values from three groups, mostly of simple oxides on GaN. A change of insulator within one group's values was 0.63 eV off, against 1.03 eV for predicting no change, but among the metal oxides alone it was hardly better than predicting no change. Barriers for electrons failed the same check (1.6 eV off, no better than no change), and oxynitrides, the interface's own dipole and the other properties are unchecked.", "properties": {"barrier for holes": {"bar": "missed, with an error in a change of 0.63 eV, where 0.5 was allowed and predicting no change gives 1.03", "least_change_taken_as_resolved": "0.65 eV"}}, "failed": {"barrier for electrons": "an error in a change of 1.63 eV, against a bar of 0.50 and 1.60 for predicting no change"}}, "known_limit": "Against 12 measured cases on GaN and SiC, ten of this method's conduction edges were within about 0.8 eV, as often high as low. MgO's was about 3 eV too low, and that of an oxide of Al and Ti 1.5 eV too high. So a change in the barrier for electrons between insulators was no better than predicting none. Where our DFT code holds a lanthanide's 4f shell in the core, it uses pslibrary's PAW files with an added f projector. That projector was set by agreement with VASP, so a repeat in VASP isn't wholly independent.", "caveats": ["The learned potential treated Pr as La. DFT has Pr with its 4f shell in the core, so the edges leave out any 4f levels.", "By our own rule, a cell is partly crystallised if its cations' strongest Bragg peak is over half a perfect crystal's. Glassy ones have 0.15 to 0.4 of it, and some lie between.", "The hybrid's gaps of these glasses can miss those of real films by about 2 eV either way. Silica's is 9.9 eV against a measured 8.9 (Afanas'ev and Stesmans, 2000), and MgO's barriers on GaN are 2.3 eV for holes and 0.1 for electrons, against a measured 1.2 and 2.8 (Supardan and colleagues, 2019)."], "quench_ps": 13.8, "partly_crystallised": false, "density_g_cm3": 6.511, "optical_permittivity_zz": 4.312, "gap_ev": {"r2scan": 3.799, "hse06": 4.732, "dielectric_dependent_pbe0": 5.317, "dielectric_dependent_pbe0_with_vibrations": 5.03}, "cations": {"Pr": {"anions_around": 6.559, "median_bond_angstrom": 2.449}, "Sr": {"anions_around": 6.0, "median_bond_angstrom": 2.494}}, "largest_force_left_ev_angstrom": 0.114, "structure_from_learned_potential": {"lattice_angstrom": [[11.757, 0.0, 0.0], [0.0, 11.757, 0.0], [0.0, 0.0, 11.757]], "sites_fractional": [["O", 0.9959, 0.7501, 0.9916], ["O", 0.1154, 0.7036, 0.3102], ["Sr", 0.6208, 0.2022, 0.3835], ["Pr", 0.3522, 0.0568, 0.8638], ["O", 0.4143, 0.2598, 0.6251], ["Pr", 0.3818, 0.3032, 0.1865], ["Pr", 0.583, 0.5534, 0.907], ["Pr", 0.1235, 0.2133, 0.0435], ["O", 0.7532, 0.2414, 0.5462], ["O", 0.8614, 0.8705, 0.5361], ["O", 0.2364, 0.392, 0.0461], ["O", 0.8076, 0.9289, 0.7976], ["O", 0.3851, 0.7785, 0.2246], ["Pr", 0.1091, 0.589, 0.9257], ["Pr", 0.292, 0.753, 0.4113], ["O", 0.5698, 0.2678, 0.1955], ["O", 0.218, 0.5574, 0.4962], ["O", 0.4455, 0.8703, 0.4952], ["O", 0.8267, 0.5567, 0.2106], ["Pr", 0.3652, 0.3979, 0.4927], ["Pr", 0.6428, 0.462, 0.2398], ["O", 0.9625, 0.3485, 0.665], ["O", 0.3023, 0.8101, 0.7927], ["Sr", 0.3666, 0.5643, 0.1195], ["O", 0.6729, 0.6924, 0.3725], ["O", 0.3348, 0.4609, 0.295], ["O", 0.169, 0.8158, 0.5483], ["Pr", 0.1621, 0.1707, 0.3512], ["O", 0.9277, 0.8452, 0.2721], ["O", 0.7874, 0.3145, 0.2899], ["Pr", 0.8299, 0.6623, 0.0353], ["O", 0.4435, 0.6004, 0.6033], ["O", 0.4775, 0.2091, 0.8773], ["O", 0.0137, 0.0792, 0.7377], ["O", 0.7379, 0.8369, 0.0872], ["Pr", 0.8428, 0.7451, 0.713], ["Pr", 0.6447, 0.9251, 0.9224], ["O", 0.5093, 0.9846, 0.7731], ["O", 0.2101, 0.9572, 0.3309], ["O", 0.9473, 0.2706, 0.9643], ["Pr", 0.4824, 0.8086, 0.6915], ["Pr", 0.8706, 0.6629, 0.3714], ["O", 0.7366, 0.0763, 0.0312], ["O", 0.1673, 0.3053, 0.4942], ["Pr", 0.8202, 0.9923, 0.1884], ["Pr", 0.3938, 0.0684, 0.5399], ["Pr", 0.8992, 0.0825, 0.9055], ["O", 0.3645, 0.5805, 0.8817], ["O", 0.2216, 0.2099, 0.8726], ["Pr", 0.9056, 0.2986, 0.4508], ["Pr", 0.6382, 0.5505, 0.5691], ["Pr", 0.0976, 0.8365, 0.1326], ["O", 0.8449, 0.5966, 0.5709], ["Pr", 0.9004, 0.3769, 0.1355], ["Pr", 0.6582, 0.8861, 0.4775], ["Pr", 0.6009, 0.2293, 0.6937], ["O", 0.7746, 0.6113, 0.8517], ["O", 0.5764, 0.6146, 0.1117], ["Pr", 0.5861, 0.7854, 0.2073], ["O", 0.7292, 0.4129, 0.0174], ["Pr", 0.6251, 0.2453, 0.0054], ["Pr", 0.0374, 0.5175, 0.6022], ["Sr", 0.8434, 0.0655, 0.6256], ["Pr", 0.8398, 0.3959, 0.8311], ["Pr", 0.3443, 0.3724, 0.877], ["Pr", 0.3664, 0.7818, 0.9746], ["Pr", 0.2738, 0.623, 0.6968], ["O", 0.068, 0.3079, 0.2362], ["O", 0.5662, 0.423, 0.4248], ["O", 0.2537, 0.9387, 0.0332], ["O", 0.2119, 0.6821, 0.0612], ["Pr", 0.1343, 0.228, 0.6888], ["O", 0.4923, 0.929, 0.0552], ["O", 0.2601, 0.0553, 0.685], ["Pr", 0.139, 0.5059, 0.3097], ["O", 0.264, 0.1502, 0.1652], ["O", 0.6528, 0.9702, 0.3], ["O", 0.1924, 0.4495, 0.7464], ["O", 0.3779, 0.1931, 0.377], ["Pr", 0.3649, 0.9851, 0.1993], ["O", 0.6359, 0.4294, 0.7433], ["O", 0.9552, 0.5051, 0.9897], ["O", 0.9939, 0.0352, 0.082], ["O", 0.9895, 0.1041, 0.4454], ["Sr", 0.1274, 0.8954, 0.7299], ["O", 0.593, 0.0652, 0.5482], ["O", 0.5478, 0.752, 0.8768], ["Pr", 0.0338, 0.9029, 0.4324], ["O", 0.4782, 0.4058, 0.0249], ["O", 0.0536, 0.67, 0.7395], ["O", 0.9765, 0.4888, 0.4089], ["O", 0.6568, 0.7453, 0.6312], ["O", 0.7525, 0.2115, 0.8235]]}, "structure_after_r2scan": {"lattice_angstrom": [[12.212, 0.019, -0.514], [0.019, 11.283, -0.066], [-0.514, -0.066, 11.166]], "sites_fractional": [["O", 0.9941, 0.7943, 0.9521], ["O", 0.1691, 0.7202, 0.2894], ["Sr", 0.6292, 0.2102, 0.3794], ["Pr", 0.3521, 0.0473, 0.8476], ["O", 0.3827, 0.3083, 0.6885], ["Pr", 0.3873, 0.3117, 0.241], ["Pr", 0.5979, 0.5567, 0.9047], ["Pr", 0.1178, 0.2243, 0.0359], ["O", 0.7865, 0.1479, 0.5014], ["O", 0.9439, 0.8071, 0.5453], ["O", 0.2171, 0.4185, 0.0406], ["O", 0.7926, 0.9393, 0.7604], ["O", 0.3991, 0.7947, 0.2045], ["Pr", 0.0953, 0.5579, 0.9315], ["Pr", 0.3463, 0.7121, 0.3943], ["O", 0.5091, 0.1538, 0.2064], ["O", 0.1832, 0.5699, 0.5085], ["O", 0.486, 0.8695, 0.4669], ["O", 0.7975, 0.5826, 0.2029], ["Pr", 0.3118, 0.4022, 0.5217], ["Pr", 0.6318, 0.487, 0.2203], ["O", 0.9422, 0.3294, 0.6479], ["O", 0.3209, 0.8286, 0.7925], ["Sr", 0.3478, 0.568, 0.1216], ["O", 0.643, 0.6468, 0.3608], ["O", 0.3111, 0.4932, 0.3153], ["O", 0.2673, 0.811, 0.5457], ["Pr", 0.147, 0.1658, 0.3425], ["O", 0.9551, 0.8143, 0.2453], ["O", 0.7682, 0.3151, 0.2707], ["Pr", 0.8606, 0.704, 0.0596], ["O", 0.4274, 0.6023, 0.5735], ["O", 0.4821, 0.2027, 0.8939], ["O", 0.0228, 0.0755, 0.7777], ["O", 0.7314, 0.8474, 0.0937], ["Pr", 0.846, 0.7332, 0.7235], ["Pr", 0.645, 0.9419, 0.9135], ["O", 0.5096, 0.9924, 0.7336], ["O", 0.2362, 0.974, 0.3378], ["O", 0.9441, 0.3065, 0.9472], ["Pr", 0.4791, 0.7929, 0.6741], ["Pr", 0.8371, 0.6829, 0.3931], ["O", 0.7547, 0.0835, 0.059], ["O", 0.1222, 0.3141, 0.4974], ["Pr", 0.8575, 0.9913, 0.2246], ["Pr", 0.3631, 0.0321, 0.5161], ["Pr", 0.8832, 0.0931, 0.9081], ["O", 0.3983, 0.5755, 0.863], ["O", 0.2322, 0.2058, 0.8831], ["Pr", 0.9091, 0.2833, 0.431], ["Pr", 0.6152, 0.5473, 0.5447], ["Pr", 0.1181, 0.8445, 0.1147], ["O", 0.8217, 0.5706, 0.5862], ["Pr", 0.8802, 0.3996, 0.128], ["Pr", 0.66, 0.9487, 0.5396], ["Pr", 0.5592, 0.2234, 0.7083], ["O", 0.8104, 0.5911, 0.8743], ["O", 0.5481, 0.6394, 0.0945], ["Pr", 0.5981, 0.8017, 0.2267], ["O", 0.7019, 0.4095, 0.0192], ["Pr", 0.6158, 0.2268, 0.0448], ["Pr", 0.024, 0.5107, 0.5972], ["Sr", 0.9157, 0.018, 0.596], ["Pr", 0.8143, 0.3849, 0.7907], ["Pr", 0.3493, 0.3696, 0.8874], ["Pr", 0.3993, 0.7735, 0.9765], ["Pr", 0.2592, 0.6421, 0.6997], ["O", 0.0374, 0.3072, 0.2314], ["O", 0.5469, 0.4038, 0.3902], ["O", 0.2511, 0.9525, 0.007], ["O", 0.2174, 0.6937, 0.0046], ["Pr", 0.1287, 0.2291, 0.7001], ["O", 0.4882, 0.9566, 0.0176], ["O", 0.2393, 0.064, 0.6587], ["Pr", 0.112, 0.516, 0.2927], ["O", 0.2558, 0.1756, 0.1756], ["O", 0.7352, 0.8985, 0.3612], ["O", 0.1794, 0.4452, 0.7552], ["O", 0.3288, 0.2208, 0.4185], ["Pr", 0.3683, 0.0069, 0.1783], ["O", 0.6285, 0.4286, 0.7233], ["O", 0.0058, 0.5574, 0.1066], ["O", 0.0069, 0.0467, 0.0915], ["O", 0.9956, 0.0598, 0.4032], ["Sr", 0.1204, 0.8827, 0.8122], ["O", 0.5433, 0.1127, 0.53], ["O", 0.5711, 0.759, 0.8652], ["Pr", 0.0986, 0.8519, 0.4286], ["O", 0.477, 0.3958, 0.0834], ["O", 0.0682, 0.6686, 0.7413], ["O", 0.9549, 0.5046, 0.3948], ["O", 0.6615, 0.7501, 0.6241], ["O", 0.7265, 0.2049, 0.8311]]}, "run_times": ["r²SCAN and HSE06 on the channel's crystal in our DFT code (4 atoms): 11 s on 16 vCPUs (Intel Xeon).", "melt, quench and vibrations of the glass with PET-MAD, 6 runs (93 atoms): 1,177 to 1,280 s each on 4 vCPUs (Intel Xeon).", "r²SCAN relaxation of the glass in our DFT code, 6 runs (93 atoms): 318 to 1,012 s each on 16 vCPUs (AMD EPYC, Intel Xeon).", "levels of the glass in our DFT code, once with HSE06 and twice with dielectric-dependent PBE0, 6 runs (93 atoms): 207 to 689 s each on 16 vCPUs (AMD EPYC, Intel Xeon).", "melt and quench of the insulator on the channel with PET-MAD, 10 runs (275 atoms): 645 to 2,006 s each on 16 vCPUs (AMD EPYC, Intel Xeon).", "r²SCAN relaxation of the stack in our DFT code, 10 runs (365 atoms): 609 to 1,443 s each on 16 vCPUs (AMD EPYC, Intel Xeon)."]}